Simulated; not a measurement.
{"formula": "Ca4Ag3Au", "space_group": "Pmm2", "property": "electric field gradients and quadrupole couplings", "method": {"name": "r²SCAN", "program": "dft", "known_error": "These runs use's own PAW data, which differ from the ground state's."}, "notes": ["The gradients are for atoms at rest. Vzz is the tensor's principal value of largest size. A coupling is the size of eQVzz/h, for the isotope's tabulated quadrupole moment Q (Stone, IAEA, INDC(NDS)-0833, 2021). A site's number counts its element's sites in the structure's order.", "Spin–orbit coupling is left out, which can move the gradients at and beside Au. In our tests it moved some heavy elements' by next to nothing, and Bi's in Bi₂Se₃ by over half."], "caution": "Some of these results are doubtful; see the notes after them.", "values": {"sites": {"Ca1": {"Vzz_1e21_V_per_m2": 0.85, "asymmetry": 0.14, "isotope": "43Ca", "quadrupole_coupling_size_MHz": 0.839, "highest_NQR_line_MHz": 0.18}, "Ca2": {"Vzz_1e21_V_per_m2": -0.51, "asymmetry": 0.37, "isotope": "43Ca", "quadrupole_coupling_size_MHz": 0.506, "highest_NQR_line_MHz": 0.107}, "Ca3": {"Vzz_1e21_V_per_m2": -0.31, "asymmetry": 0.73, "isotope": "43Ca", "quadrupole_coupling_size_MHz": 0.307, "highest_NQR_line_MHz": 0.062}, "Ca4": {"Vzz_1e21_V_per_m2": 0.24, "asymmetry": 0.25, "isotope": "43Ca", "quadrupole_coupling_size_MHz": 0.234, "highest_NQR_line_MHz": 0.05}, "Ag1": {"Vzz_1e21_V_per_m2": 4.86, "asymmetry": 0.87}, "Ag2": {"Vzz_1e21_V_per_m2": 5.25, "asymmetry": 0.57}, "Ag3": {"Vzz_1e21_V_per_m2": 5.43, "asymmetry": 0.81}, "Au": {"Vzz_1e21_V_per_m2": 12.2, "asymmetry": 0.73, "Vzz_axis": "along a", "isotope": "197Au", "quadrupole_coupling_size_MHz": 161, "highest_NQR_line_MHz": 87.6}}}, "structure": {"cell": {"a": 4.062, "b": 4.627, "c": 11.209}, "sites": [["Ca", "1a", 0, 0, 0], ["Ca", "1b", 0, 0.5, 0.2754], ["Ca", "1c", 0.5, 0, 0.4979], ["Ca", "1d", 0.5, 0.5, 0.7862], ["Ag", "1a", 0, 0, 0.7137], ["Ag", "1b", 0, 0.5, 0.5666], ["Ag", "1c", 0.5, 0, 0.2149], ["Au", "1d", 0.5, 0.5, 0.0626]], "relaxed_in": "r²SCAN", "starting_structure": "a calculated one from the Open Quantum Materials Database"}, "ground_state": {"method": "r²SCAN", "program": "dft", "energy_above_hull_meV_per_atom": 1, "magnetic_order": "none"}, "notes_on_the_results": {"notes": ["By Löwdin's projections in the DFT code, Au's d orbitals hold 9.72 electrons, and dxy + dx²−y² − (dxz + dyz)/2 − dz² is −0.01, with z along the axis of Vzz. These counts move charge from anions to cations, so they compare only between sites with like neighbours, and to about 0.03 electron. A positive imbalance makes Vzz more positive, but uneven p orbitals, which aren't counted, often outweigh it.", "The gradient at Au is less sure than the known error says. Those of linear gold(I) were 11 to 38% too small, and those of square-planar gold(III) up to 1.9 mm/s off, most of all where the measured one is near zero.", "At Ca1, Ca2, Ca3, Ca4, Ag1, Ag2 and Ag3, a coarser mesh of k-points may change the gradient by up to a quarter, or by 0.04 × 10²¹ V/m² where it is small.", "Where the asymmetry is near 1, Vzz's sign and axis say little."]}, "run_times": {"this_property": ["r²SCAN single point with electric field gradients (8 atoms, 1,800 k-points): 4.5 min on 4 vCPUs (Intel Xeon).", "r²SCAN single point with electric field gradients on a coarser k-mesh as a check (8 atoms, 880 k-points): 78 s on 4 vCPUs (Intel Xeon).", "r²SCAN single point (8 atoms, 432 k-points): 52 s on 4 vCPUs (AMD EPYC).", "Together these used 27 vCPU-minutes."]}}